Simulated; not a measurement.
{"formula": "BaSrLaBiO6", "space_group": "P222", "property": "orbital make-up of the electronic states", "method": {"name": "r²SCAN, with Löwdin's projections of the states", "program": "our DFT code", "known_error": "In our tests on 61 crystals, our DFT code and VASP agreed within 0.05 eV on a centre and 1 point on a share nine times in ten, but another choice of orbitals often changes a share by 10 to 60% of itself, and typically moves a centre by 0.1 eV, or by 0.3 for an early metal's d and 0.7 for a metal's p."}, "notes": ["Our DFT code projects the states on free atoms' orbitals, made orthogonal by Löwdin's method, and our own script averages over energy, so counts and shares are approximate.", "A shell's centre is the mean energy of the middle 80% of its filled states, over all its element's atoms, and its marks are the means around their 10% and 90% points. Its count includes its share of the bonds, so a formally empty shell has one too.", "What a shell has below the lowest energy that is counted, as in the 2s bands of N, O and F, is left out, so its count can be short.", "Energies are from the valence-band top, and states are counted down to −12 eV, or −17 for Ba 5p and Bi 6s. A shell may have gaps between its marks, so its centre is a mean and needn't be a level. Weight in a distant band can pull a mark far out, and the centre too.", "The shares of the highest filled and the lowest empty state are means over any states that are degenerate with them. Those within 0.3 eV can differ, since a flatter band nearby can outweigh that state.", "The rest of the states lies in shells that aren't named, such as most elements' outer s, or in no orbital, as between the atoms. Most metals' empty p shells aren't projected on, so their neighbours' counts and shares take in part of that weight.", "The empty d shells of Ba and Sr are projected on for the shares, and not for the counts.", "The d shells of Ba, Sr and La are wide enough to take in part of the neighbours' states, so their weight in the filled states can be too high.", "The f shell of La is empty in the free atom, so its count is mixed in from other states, and its weight in the filled states depends much on the projection.", "These states are calculated without spin–orbit coupling, which would split Ba 5p and Bi 6p.", "The remaining notes are on the crystal's structure and ground state.", "The gap in r²SCAN is typically 20 to 30% too narrow, by our tests."], "values": {"filled_shells": {"Ba 5p": {"electrons_per_atom": 5.9, "centre_eV": -10.74, "lower_mark_eV": -11.0, "upper_mark_eV": -10.3}, "La 5d": {"electrons_per_atom": 1.3, "centre_eV": -1.94, "lower_mark_eV": -4.6, "upper_mark_eV": -0.8}, "La 4f": {"electrons_per_atom": 0.3, "centre_eV": -0.95, "lower_mark_eV": -2.9, "upper_mark_eV": -0.2}, "Bi 6s": {"electrons_per_atom": 1.0, "centre_eV": -7.81, "lower_mark_eV": -10.2, "upper_mark_eV": -7.6}, "Bi 6p": {"electrons_per_atom": 1.1, "centre_eV": -3.27, "lower_mark_eV": -3.6, "upper_mark_eV": -2.6}, "O 2p": {"electrons_per_atom": 5.0, "centre_eV": -1.23, "lower_mark_eV": -3.2, "upper_mark_eV": -0.3}}, "shares_within_0.3_eV_of_the_valence_band_top_percent": {"O 2p": 93, "La 4f": 1, "Sr 4d": 1, "Ba 5d": 1, "the rest": 4}, "shares_within_0.3_eV_of_the_conduction_band_bottom_percent": {"O 2p": 43, "Bi 6s": 31, "La 5d": 15, "Sr 4d": 1, "La 4f": 1, "Ba 5d": 1, "the rest": 8}, "shares_of_the_highest_filled_state_percent": {"O 2p": 90, "La 4f": 1, "Ba 5d": 1, "Sr 4d": 1, "the rest": 7}, "shares_of_the_lowest_empty_state_percent": {"O 2p": 39, "Bi 6s": 32, "La 5d": 18, "Ba 5d": 1, "Sr 4d": 1, "the rest": 7}}, "structure": {"cell": {"a": 8.738, "b": 8.745, "c": 8.698}, "sites": [["Ba", "1a", 0, 0, 0], ["Ba", "1b", 0.5, 0, 0], ["Ba", "1c", 0, 0.5, 0], ["Ba", "1f", 0.5, 0, 0.5], ["Sr", "1d", 0, 0, 0.5], ["Sr", "1e", 0.5, 0.5, 0], ["Sr", "1g", 0, 0.5, 0.5], ["Sr", "1h", 0.5, 0.5, 0.5], ["La", "4u", 0.2502, 0.2517, 0.7486], ["Bi", "4u", 0.2493, 0.2529, 0.2538], ["O", "4u", 0.0142, 0.2364, 0.2053], ["O", "4u", 0.2204, 0.4865, 0.3024], ["O", "4u", 0.2057, 0.2019, 0.4861], ["O", "4u", 0.275, 0.016, 0.2132], ["O", "4u", 0.2921, 0.2987, 0.0179], ["O", "4u", 0.4848, 0.2765, 0.3011]], "relaxed_in": "r²SCAN", "starting_structure": "a calculated one from the Materials Project"}, "ground_state": {"method": "r²SCAN", "program": "our DFT code", "energy_above_hull_meV_per_atom": 25, "magnetic_order": "none"}, "notes_on_the_results": {"notes": ["The highest energy at which Ba 5p holds most of the states is −10.35 eV, and the next band begins 2.15 eV above that.", "The remaining notes are on the crystal's structure and ground state.", "Another structure of this formula, one from the Materials Project in space group P-1, lies 14 meV per atom below the crystal."]}, "run_times": {"this_property": ["Our DFT code, r²SCAN single point with density of states, 2 runs (40 atoms, 3×3×3 k-mesh, 7×7×7 k-mesh for the density of states): 4.3 to 4.7 min each on 16 vCPUs (Intel Xeon).", "Of these, the runs added for the analysis of the shells (methods run: r²SCAN) used 68 vCPU-minutes.", "Of these, the runs added for the analysis of the band edges (methods run: r²SCAN) used 76 vCPU-minutes.", "A calculation may also rest on runs that weren't added for it."]}}